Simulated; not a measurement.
{"series": "Monolayers of CuInP₂S₆'s type, with Ag, Sb and X", "what_changes": "the element X", "about": "These values are gathered from the members' own records, and the series may have further members that aren't given here. A pair of members is compared in the methods that have both. The methods disagree on it if two put it in opposite orders, each by more than any stated margin, and it's otherwise too close to tell if one is within that margin. Signs are counted likewise. A percentage is null where the mean size is within the margin. Agreement between methods doesn't show that they're right.", "quantities": [{"quantity": "the size of the polarisation, in pC/m", "methods_and_checks": ["Plane-wave PAW DFT in VASP, for free-standing layers with static nuclei, each in its method's own structure. Any values in HSE06 or the RPA are instead single points on the r²SCAN+rVV10 structures. Each layer's type of structure is assumed, and it may never have been made in that form. The cell is hexagonal, with 10 atoms. The polar shift is the height of the mobile ion (Cu or Ag) over the middle of the chalcogens' two planes. The barrier is the top of the path over the polar form, with that form's lattice held. Polarisations, energies and gaps weren't checked against measurements. r²SCAN+rVV10's polar displacements are 21% off those measured in bulk crystals."], "members": [{"member": "AgSbP₂Se₆", "PBEsol": 2.21, "LDA": 2.38, "r²SCAN+rVV10": 0.0, "r²SCAN": 0.0}, {"member": "AgSbP₂S₆", "note": "In PBEsol and LDA another form lies lower.", "PBEsol": 0.87, "LDA": 1.38, "r²SCAN+rVV10": 0.0, "r²SCAN": 0.0}], "agreement": {"margin": 0.1, "all methods": {"on_each_member's_sign": {"agree": 0, "disagree": 0, "too_close_to_tell": 2}, "on_each_pair's_order": {"agree": 0, "disagree": 0, "too_close_to_tell": 1}}, "LDA against PBEsol": {"on_each_member's_sign": {"agree": 2, "disagree": 0}, "on_each_pair's_order": {"agree": 1, "disagree": 0}, "mean_difference": 0.34, "mean_absolute_difference_as_percent_of_the_mean_size": 22.1, "mean_absolute_difference_in_changes_between_members_as_percent_of_their_mean_size": 25.4}, "r²SCAN+rVV10 against PBEsol": {"on_each_member's_sign": {"agree": 0, "disagree": 0, "too_close_to_tell": 2}, "on_each_pair's_order": {"agree": 0, "disagree": 0, "too_close_to_tell": 1}, "mean_difference": -1.54, "mean_absolute_difference_as_percent_of_the_mean_size": 100.0, "mean_absolute_difference_in_changes_between_members_as_percent_of_their_mean_size": 100.0}, "r²SCAN against PBEsol": {"on_each_member's_sign": {"agree": 0, "disagree": 0, "too_close_to_tell": 2}, "on_each_pair's_order": {"agree": 0, "disagree": 0, "too_close_to_tell": 1}, "mean_difference": -1.54, "mean_absolute_difference_as_percent_of_the_mean_size": 100.0, "mean_absolute_difference_in_changes_between_members_as_percent_of_their_mean_size": 100.0}}}, {"quantity": "the barrier to uniform reversal with the lattice held, in meV per cell", "methods_and_checks": ["Plane-wave PAW DFT in VASP, for free-standing layers with static nuclei, each in its method's own structure. Any values in HSE06 or the RPA are instead single points on the r²SCAN+rVV10 structures. Each layer's type of structure is assumed, and it may never have been made in that form. The cell is hexagonal, with 10 atoms. The polar shift is the height of the mobile ion (Cu or Ag) over the middle of the chalcogens' two planes. The barrier is the top of the path over the polar form, with that form's lattice held. Polarisations, energies and gaps weren't checked against measurements. r²SCAN+rVV10's polar displacements are 21% off those measured in bulk crystals."], "members": [{"member": "AgSbP₂Se₆", "PBEsol": 37.55, "LDA": 68.39}, {"member": "AgSbP₂S₆", "note": "In PBEsol and LDA another form lies lower.", "PBEsol": 1.6, "LDA": 14.93}], "agreement": {"margin": 0.5, "LDA against PBEsol": {"on_each_member's_sign": {"agree": 2, "disagree": 0}, "on_each_pair's_order": {"agree": 1, "disagree": 0}, "mean_difference": 22.1, "mean_absolute_difference_as_percent_of_the_mean_size": 112.8, "mean_absolute_difference_in_changes_between_members_as_percent_of_their_mean_size": 48.7}}}, {"quantity": "the energy with no polar shift over the polar form's, on that form's lattice, in meV per cell", "methods_and_checks": ["Plane-wave PAW DFT in VASP, for free-standing layers with static nuclei, each in its method's own structure. Any values in HSE06 or the RPA are instead single points on the r²SCAN+rVV10 structures. Each layer's type of structure is assumed, and it may never have been made in that form. The cell is hexagonal, with 10 atoms. The polar shift is the height of the mobile ion (Cu or Ag) over the middle of the chalcogens' two planes. The barrier is the top of the path over the polar form, with that form's lattice held. Polarisations, energies and gaps weren't checked against measurements. r²SCAN+rVV10's polar displacements are 21% off those measured in bulk crystals."], "members": [{"member": "AgSbP₂Se₆", "r²SCAN+rVV10": 0.0, "r²SCAN": -0.01, "PBEsol": 37.55, "LDA": 68.39}, {"member": "AgSbP₂S₆", "note": "In PBEsol and LDA another form lies lower.", "r²SCAN+rVV10": 0.0, "r²SCAN": -0.02, "PBEsol": 1.6, "LDA": 14.93}], "agreement": {"margin": 0.5, "all methods": {"on_each_member's_sign": {"agree": 0, "disagree": 0, "too_close_to_tell": 2}, "on_each_pair's_order": {"agree": 0, "disagree": 0, "too_close_to_tell": 1}}, "r²SCAN against r²SCAN+rVV10": {"on_each_member's_sign": {"agree": 0, "disagree": 0, "too_close_to_tell": 2}, "on_each_pair's_order": {"agree": 0, "disagree": 0, "too_close_to_tell": 1}, "mean_difference": -0.015, "mean_absolute_difference_as_percent_of_the_mean_size": null, "mean_absolute_difference_in_changes_between_members_as_percent_of_their_mean_size": null}, "PBEsol against r²SCAN+rVV10": {"on_each_member's_sign": {"agree": 0, "disagree": 0, "too_close_to_tell": 2}, "on_each_pair's_order": {"agree": 0, "disagree": 0, "too_close_to_tell": 1}, "mean_difference": 19.6, "mean_absolute_difference_as_percent_of_the_mean_size": null, "mean_absolute_difference_in_changes_between_members_as_percent_of_their_mean_size": null}, "LDA against r²SCAN+rVV10": {"on_each_member's_sign": {"agree": 0, "disagree": 0, "too_close_to_tell": 2}, "on_each_pair's_order": {"agree": 0, "disagree": 0, "too_close_to_tell": 1}, "mean_difference": 41.7, "mean_absolute_difference_as_percent_of_the_mean_size": null, "mean_absolute_difference_in_changes_between_members_as_percent_of_their_mean_size": null}}}, {"quantity": "the polar shift, in Å", "methods_and_checks": ["Plane-wave PAW DFT in VASP, for free-standing layers with static nuclei, each in its method's own structure. Any values in HSE06 or the RPA are instead single points on the r²SCAN+rVV10 structures. Each layer's type of structure is assumed, and it may never have been made in that form. The cell is hexagonal, with 10 atoms. The polar shift is the height of the mobile ion (Cu or Ag) over the middle of the chalcogens' two planes. The barrier is the top of the path over the polar form, with that form's lattice held. Polarisations, energies and gaps weren't checked against measurements. r²SCAN+rVV10's polar displacements are 21% off those measured in bulk crystals."], "members": [{"member": "AgSbP₂Se₆", "r²SCAN+rVV10": -0.003, "r²SCAN": 0.001, "PBEsol": 0.512, "LDA": 0.561}, {"member": "AgSbP₂S₆", "note": "In PBEsol and LDA another form lies lower.", "r²SCAN+rVV10": 0.001, "r²SCAN": 0.003, "PBEsol": 0.283, "LDA": 0.459}], "agreement": {"margin": 0.01, "all methods": {"on_each_member's_sign": {"agree": 0, "disagree": 0, "too_close_to_tell": 2}, "on_each_pair's_order": {"agree": 0, "disagree": 0, "too_close_to_tell": 1}}, "r²SCAN against r²SCAN+rVV10": {"on_each_member's_sign": {"agree": 0, "disagree": 0, "too_close_to_tell": 2}, "on_each_pair's_order": {"agree": 0, "disagree": 0, "too_close_to_tell": 1}, "mean_difference": 0.003, "mean_absolute_difference_as_percent_of_the_mean_size": null, "mean_absolute_difference_in_changes_between_members_as_percent_of_their_mean_size": null}, "PBEsol against r²SCAN+rVV10": {"on_each_member's_sign": {"agree": 0, "disagree": 0, "too_close_to_tell": 2}, "on_each_pair's_order": {"agree": 0, "disagree": 0, "too_close_to_tell": 1}, "mean_difference": 0.398, "mean_absolute_difference_as_percent_of_the_mean_size": null, "mean_absolute_difference_in_changes_between_members_as_percent_of_their_mean_size": null}, "LDA against r²SCAN+rVV10": {"on_each_member's_sign": {"agree": 0, "disagree": 0, "too_close_to_tell": 2}, "on_each_pair's_order": {"agree": 0, "disagree": 0, "too_close_to_tell": 1}, "mean_difference": 0.511, "mean_absolute_difference_as_percent_of_the_mean_size": null, "mean_absolute_difference_in_changes_between_members_as_percent_of_their_mean_size": null}}}, {"quantity": "the gap, in eV", "methods_and_checks": ["Plane-wave PAW DFT in VASP, for free-standing layers with static nuclei, each in its method's own structure. Any values in HSE06 or the RPA are instead single points on the r²SCAN+rVV10 structures. Each layer's type of structure is assumed, and it may never have been made in that form. The cell is hexagonal, with 10 atoms. The polar shift is the height of the mobile ion (Cu or Ag) over the middle of the chalcogens' two planes. The barrier is the top of the path over the polar form, with that form's lattice held. Polarisations, energies and gaps weren't checked against measurements. r²SCAN+rVV10's polar displacements are 21% off those measured in bulk crystals."], "members": [{"member": "AgSbP₂Se₆", "r²SCAN+rVV10": 1.598, "r²SCAN": 1.626, "PBEsol": 1.259, "PBEsol with spin–orbit coupling": 1.193, "LDA": 1.223, "HSE06": 2.054}, {"member": "AgSbP₂S₆", "note": "In PBEsol and LDA another form lies lower.", "r²SCAN+rVV10": 1.918, "r²SCAN": 1.942, "PBEsol": 1.651, "PBEsol with spin–orbit coupling": 1.549, "LDA": 1.648, "HSE06": 2.402}], "agreement": {"margin": 0.02, "all methods": {"on_each_member's_sign": {"agree": 2, "disagree": 0}, "on_each_pair's_order": {"agree": 1, "disagree": 0}}, "r²SCAN against r²SCAN+rVV10": {"on_each_member's_sign": {"agree": 2, "disagree": 0}, "on_each_pair's_order": {"agree": 1, "disagree": 0}, "mean_difference": 0.026, "mean_absolute_difference_as_percent_of_the_mean_size": 1.5, "mean_absolute_difference_in_changes_between_members_as_percent_of_their_mean_size": 1.2}, "PBEsol against r²SCAN+rVV10": {"on_each_member's_sign": {"agree": 2, "disagree": 0}, "on_each_pair's_order": {"agree": 1, "disagree": 0}, "mean_difference": -0.303, "mean_absolute_difference_as_percent_of_the_mean_size": 17.2, "mean_absolute_difference_in_changes_between_members_as_percent_of_their_mean_size": 22.5}, "PBEsol with spin–orbit coupling against r²SCAN+rVV10": {"on_each_member's_sign": {"agree": 2, "disagree": 0}, "on_each_pair's_order": {"agree": 1, "disagree": 0}, "mean_difference": -0.387, "mean_absolute_difference_as_percent_of_the_mean_size": 22.0, "mean_absolute_difference_in_changes_between_members_as_percent_of_their_mean_size": 11.3}, "LDA against r²SCAN+rVV10": {"on_each_member's_sign": {"agree": 2, "disagree": 0}, "on_each_pair's_order": {"agree": 1, "disagree": 0}, "mean_difference": -0.323, "mean_absolute_difference_as_percent_of_the_mean_size": 18.3, "mean_absolute_difference_in_changes_between_members_as_percent_of_their_mean_size": 32.8}, "HSE06 against r²SCAN+rVV10": {"on_each_member's_sign": {"agree": 2, "disagree": 0}, "on_each_pair's_order": {"agree": 1, "disagree": 0}, "mean_difference": 0.47, "mean_absolute_difference_as_percent_of_the_mean_size": 26.7, "mean_absolute_difference_in_changes_between_members_as_percent_of_their_mean_size": 8.8}}}]}